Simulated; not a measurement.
{"formula": "Ra2NiTe3O12", "space_group": "R-3m", "property": "orbital make-up of the electronic states", "method": {"name": "r²SCAN+U (U = 2.4 eV on Ni), with Löwdin's projections of the states", "program": "our DFT code", "known_error": "In our tests on eleven compounds of Cr to Ni, VASP's U, which acts on other orbitals than our DFT code's, gave the d states 1 to 9 points more of the valence edge, in one made the lowest empty state another band's, and moved the d states' centre up by up to 0.4 eV and the anion's p down by up to 0.6 in the five where those were compared, while another choice of orbitals often changes a share by 10 to 60% of itself."}, "notes": ["Our DFT code projects the states on free atoms' orbitals, made orthogonal by Löwdin's method, and our own script averages over energy, so counts and shares are approximate.", "A shell's centre is the mean energy of the middle 80% of its filled states, over all its element's atoms, and its marks are the means around their 10% and 90% points. Its count includes its share of the bonds, so a formally empty shell has one too.", "What a shell has below the lowest energy that is counted, as in the 2s bands of N, O and F, is left out, so its count can be short.", "Energies are from the valence-band top, and states are counted down to −12 eV, or −17 for Te 5s. A shell may have gaps between its marks, so its centre is a mean and needn't be a level. Weight in a distant band can pull a mark far out, and the centre too.", "The U lowers the filled states of the shell that it acts on and raises the empty ones, so these figures depend on its size.", "The shares of the highest filled and the lowest empty state are means over any states that are degenerate with them. Those within 0.3 eV can differ, since a flatter band nearby can outweigh that state.", "The rest of the states lies in shells that aren't named, such as most elements' outer s, or in no orbital, as between the atoms. Most metals' empty p shells aren't projected on, so their neighbours' counts and shares take in part of that weight.", "The empty d shell of Ra is projected on for the shares, and not for the counts.", "The d shell of Ra is wide enough to take in part of the neighbours' states, so its weight in the filled states can be too high.", "These states are calculated without spin–orbit coupling, which would split Te 5p.", "The remaining notes are on the crystal's structure and ground state.", "Nearly all the compounds of Ra from which the hull is built are copies of like elements' compounds, so a missing competing phase is likelier than usual.", "In our tests on oxides of divalent Mn or Ni, the gap in r²SCAN with a U was mostly too narrow, by up to 1.8 eV.", "r²SCAN+U can choose the wrong magnetic order, or give one to a crystal that really has none."], "caution": "The crystal's structure or ground state is in some doubt; see the notes after the results.", "values": {"filled_shells": {"Ni 3d": {"electrons_per_atom": 8.2, "centre_eV": -2.0, "lower_mark_eV": -4.6, "upper_mark_eV": -0.3}, "Te 5s": {"electrons_per_atom": 0.7, "centre_eV": -10.15, "lower_mark_eV": -11.5, "upper_mark_eV": -5.7}, "Te 5p": {"electrons_per_atom": 1.3, "centre_eV": -6.23, "lower_mark_eV": -9.1, "upper_mark_eV": -3.3}, "O 2p": {"electrons_per_atom": 5.1, "centre_eV": -3.02, "lower_mark_eV": -6.9, "upper_mark_eV": -0.9}}, "shares_within_0.3_eV_of_the_valence_band_top_percent": {"O 2p": 64, "Ni 3d": 31, "Ra 6d": 1, "Te 5p": 1, "the rest": 3}, "shares_within_0.3_eV_of_the_conduction_band_bottom_percent": {"O 2p": 37, "Te 5s": 28, "Ni 3d": 2, "Ra 6d": 1, "the rest": 32}, "shares_of_the_highest_filled_state_percent": {"O 2p": 69, "Ni 3d": 26, "Ra 6d": 1, "the rest": 4}, "shares_of_the_lowest_empty_state_percent": {"O 2p": 34, "Te 5s": 27, "Ni 3d": 2, "Ra 6d": 1, "the rest": 36}}, "structure": {"cell": {"a": 7.281, "c": 17.09}, "sites": [["Ra", "6c", 0, 0, 0.3655], ["Ni", "3a", 0, 0, 0], ["Te", "9d", 0.5, 0, 0.5], ["O", "18h", 0.1325, 0.8675, 0.1888], ["O", "18h", 0.1405, 0.8595, 0.9402]], "relaxed_in": "r²SCAN+U (U = 2.4 eV on Ni)", "starting_structure": "a guess, made by putting other elements into another crystal's structure, with its cell estimated from like compounds, by learned potentials and a fit to DFT's volumes"}, "ground_state": {"method": "r²SCAN+U", "program": "our DFT code", "energy_above_hull_meV_per_atom": 17, "magnetic_order": "antiferromagnetic", "kind_of_order_is_decided_in_this_method": false}, "notes_on_the_results": {"notes": ["The remaining notes are on the crystal's structure and ground state.", "The magnetic order is undecided, since the lowest states are too close to rank with confidence. The spins lie 7.1 Å or more apart and hardly couple, so they would be paramagnetic at all but the lowest temperatures.", "The gap depends on the order: in r²SCAN+U and on the same k-points, another state, with a net moment of 2.0 μB per formula unit, has a gap that is 0.10 eV narrower."]}, "run_times": {"this_property": ["Our DFT code, r²SCAN+U single point with density of states, 2 runs (36 atoms, 5×5×5 k-mesh, 10×10×10 k-mesh for the density of states, spin-polarised): 15 to 18 min each on 16 vCPUs (Intel Xeon).", "Of these, the runs added for the analysis of the shells (methods run: r²SCAN+U) used 4.0 vCPU-hours.", "Of these, the runs added for the analysis of the band edges (methods run: r²SCAN+U) used 4.7 vCPU-hours.", "A calculation may also rest on runs that weren't added for it."]}}